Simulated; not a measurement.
{"formula": "Ba5Ag2N", "space_group": "Fmmm", "property": "orbital make-up of the electronic states", "method": {"name": "r²SCAN+rVV10, with Löwdin's projections of the states", "program": "our DFT code", "known_error": "In our tests on 61 crystals, our DFT code and VASP agreed within 0.05 eV on a centre and 1 point on a share nine times in ten, but another choice of orbitals often changes a share by 10 to 60% of itself, and typically moves a centre by 0.1 eV, or by 0.3 for an early metal's d and 0.7 for a metal's p."}, "notes": ["Our DFT code projects the states on free atoms' orbitals, made orthogonal by Löwdin's method, and our own script averages over energy, so counts and shares are approximate.", "A shell's centre is the mean energy of the middle 80% of its filled states, over all its element's atoms, and its marks are the means around their 10% and 90% points. Its count includes its share of the bonds, so a formally empty shell has one too.", "What a shell has below the lowest energy that is counted, as in the 2s bands of N, O and F, is left out, so its count can be short.", "Energies are from the Fermi level, and states are counted down to −12 eV, or −17 for Ba 5p. A shell may have gaps between its marks, so its centre is a mean and needn't be a level. Weight in a distant band can pull a mark far out, and the centre too.", "Densities of states are of both spins, and are converged to about 5%, except beside narrow peaks and in dips. Those at the Fermi level are averaged over about 0.1 eV, so beside a steep edge they take in its tail.", "The rest of the states lies in shells that aren't named, such as most elements' outer s, or in no orbital, as between the atoms. Most metals' empty p shells aren't projected on, so their neighbours' counts and shares take in part of that weight.", "The empty d shell of Ba is projected on for the shares, and not for the counts.", "The d shell of Ba is wide enough to take in part of the neighbours' states, so its weight at the Fermi level can be too high.", "These states are calculated without spin–orbit coupling, which would split Ba 5p."], "caution": "The crystal's structure or ground state is in some doubt; see the notes after the results.", "structure": {"cell": {"a": 5.611, "b": 14.177, "c": 15.772}, "sites": [["Ba", "4a", 0, 0, 0], ["Ba", "16m", 0, 0.1329, 0.3775], ["Ag", "8i", 0, 0, 0.2086], ["N", "4b", 0, 0, 0.5]], "relaxed_in": "r²SCAN+rVV10", "starting_structure": "a calculated one from the Alexandria database"}, "values": {"filled_shells": {"Ba 5p": {"electrons_per_atom": 6.0, "centre_eV": -14.27, "lower_mark_eV": -14.8, "upper_mark_eV": -13.6}, "Ag 4d": {"electrons_per_atom": 9.9, "centre_eV": -4.96, "lower_mark_eV": -5.4, "upper_mark_eV": -4.5}, "N 2p": {"electrons_per_atom": 4.7, "centre_eV": -2.1, "lower_mark_eV": -2.5, "upper_mark_eV": -1.4}}, "states_at_the_fermi_level_per_eV_per_atom": 0.71, "mean_states_per_eV_per_atom_in_ranges_from_the_fermi_level": {"−1.5 to 0 eV": 0.49, "−0.3 to 0 eV": 0.74, "0 to 0.3 eV": 0.85, "0 to 1.5 eV": 0.92}, "shares_at_the_fermi_level_percent": {"Ba 5d": 71, "N 2p": 2, "Ag 4d": 1, "the rest": 26}, "states_at_the_fermi_level_per_eV_per_atom_of_its_element": {"Ba 5d": 0.81, "Ag 4d": 0.023, "N 2p": 0.14}}, "ground_state": {"method": "r²SCAN+rVV10", "program": "our DFT code", "energy_above_hull_meV_per_atom": 54, "magnetic_order": "ferromagnetic", "kind_of_order_is_decided_in_this_method": false}, "notes_on_the_results": {"notes": ["Within 1.5 eV of the Fermi level the density of states, per eV and atom and averaged over about 0.1 eV, is highest (1.13) at +0.30 eV. Within 1.5 eV of the Fermi level it is lowest (0.30) at the lower end of that range.", "The remaining notes are on the crystal's structure and ground state.", "The magnetic order is undecided, since no order with opposed spins was tried. DFT often gives a metal weak moments that the real one lacks, so this one's may not be real."]}, "run_times": {"this_property": ["Our DFT code, r²SCAN+rVV10 single point with density of states, 4 runs (8 atoms, 13×13×13 k-mesh for the density of states, spin-polarised): from 1.8 min (7×7×7 k-mesh) to 3.6 min (11×11×11 k-mesh) on 16 vCPUs (AMD EPYC), summing to 11 min.", "Of these, the runs added for the analysis of the shells (methods run: r²SCAN+rVV10) used 87 vCPU-minutes.", "Of these, the runs added for the analysis of the Fermi level (methods run: r²SCAN+rVV10) used 91 vCPU-minutes.", "A calculation may also rest on runs that weren't added for it."]}}